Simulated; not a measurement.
{"formula": "GeSi7", "space_group": "P-43m", "property": "point defect", "of": {"defect": "N on Ge's site"}, "method": {"name": "r²SCAN supercell at one k-point, searched from several starting structures in PBEsol, corrected for its size, and set against HSE06's band edges", "program": "VASP 6.6.1, with our DFT code for the band edges and the permittivity, and pydefect 0.10.1 for the correction", "known_error": "Twenty donors' levels were 0.15 eV from measured ones on average, but the seven deeper than 0.1 eV were 0.4 off and the worst 1.4; formation energies were 0.5 eV off for Schottky and Frenkel pairs, nearly all in halides, and a like calculation of neutral oxygen vacancies was 0.8 eV off."}, "notes": ["Charges from +1 to −1 were calculated, in a supercell of 48 atoms whose images lie 9.5 Å apart. There, at one mean-value k-point, away from Γ, VASP relaxed eight defect structures with PBEsol, and then, with r²SCAN, the best at each charge that the defect held. A relaxation stops, often at its first step in the second functional, once it is predicted to gain under 4 meV more in the first or 8 meV in the second, and that gain is counted. One that runs out of steps may have up to 50 meV left. The size correction (after Kumagai and Oba) uses a static permittivity of 12.0.", "N₂ is taken as no richer than at 1000 K and 1 bar, and all else is at 0 K."], "caution": "Some of these results are doubtful; see the notes after them.", "structure": {"cell": {"a": 5.469}, "sites": [["Ge", "1a", 0, 0, 0], ["Si", "3c", 0, 0.5, 0.5], ["Si", "4e", 0.2525, 0.2525, 0.2525]], "relaxed_in": "r²SCAN", "starting_structure": "a calculated one from the Materials Project"}, "values": {"host_band_gap_eV": 0.97, "stable_charges": [1, 0, -1], "transition_levels": [{"charges": "+1/0", "above_valence_band_eV": 0.77, "below_conduction_band_eV": 0.19}, {"charges": "0/-1", "above_valence_band_eV": 0.81, "below_conduction_band_eV": 0.16}], "formation_energy_with_fermi_level_at_valence_band_top_eV": {"+1": 3.21, "0": 3.98, "-1": 4.79}, "formation_energy_with_fermi_level_in_mid_gap_eV": 3.69, "growth_for_these_energies": {"favours_the_defect": "most", "chemical_potentials_from_elements_at_0_K_eV": {"N": -2.25, "Ge": 0.0}, "in_equilibrium_with": ["elemental Si", "solid Si₃N₄ from the Materials Project"]}, "unpaired_electrons": {"+1": 0, "0": 1, "-1": 0}}, "ground_state": {"method": "r²SCAN", "program": "our DFT code", "energy_above_hull_meV_per_atom": 4, "magnetic_order": "none"}, "notes_on_the_results": {"notes": ["Aligned by the mean electrostatic potential, HSE06's valence-band top lies 0.25 eV below r²SCAN's, and its conduction-band bottom 0.11 eV above r²SCAN's, whose gap is 0.61 eV with the supercell's settings. Unless it is said below, a deep level stays put while those edges move, so its depth changes by that edge's shift.", "At a charge of 0 and −1 the electron has a wide orbital made of the band's own states, so that electron's energy is counted from the conduction-band bottom, and moves with it from r²SCAN to HSE06.", "At a charge of +1, it has 4 Si at 2.02 Å, where Ge had 4 Si at 2.39 Å. At a charge of 0, with one unpaired electron and 52% of the atoms' spin on one N and four Si, it has 4 Si at 2.03 Å, where Ge had 4 Si at 2.39 Å. At a charge of −1, it has 3 Si at 1.84 Å, where Ge had 4 Si at 2.39 Å (of which 1 Si is now 3.02 Å away), and lies 0.7 Å off the site.", "These energies put the crystal 4 meV per atom above its competing phases of other formulas, which is within the functional's error, so it is taken as level with them, which narrows the chemical potentials' range or fixes them.", "The following capture's numbers are only for information, and aren't settled, since a carrier has a wide orbital, which so small a cell confines. At a charge of 0 the defect can capture a hole from the valence-band top, which frees 0.77 eV. The atoms then move, by 0.5 amu^½ Å in mass-weighted distance, and give 0.03 eV to phonons, so the emission peaks at 0.74 eV. They relax too little within the cell for the phonons' energy to be told from noise, but by a classical estimate the band is 0.09 eV wide at half its height at 300 K. As it came, that energy is 40 meV, for a Huang–Rhys factor of 0.7, which is only for information. The two states' parabolas cross 4.7 eV up, which is the classical barrier to capture without light. Any error in HSE06's gap passes into these energies.", "At a charge of −1 the extra electrons spread widely from each of the search's usual starting structures that settled in PBEsol, whose conduction band lies too low. So three distorted starting structures were relaxed again at a k-point where that band lies 0.45 eV higher. The lowest structure that kept those electrons localised wasn't the best at that charge back at the usual k-point. A DX centre isn't ruled out.", "The charge 0 is stable by only 0.02 eV, which is within this method's error, so it may not be stable at all. Only the nearest neighbours are listed, so longer bonds may be left out.", "The remaining notes are on the crystal's structure and ground state.", "At its size, the gap in r²SCAN is typically 20 to 40% too narrow, by our tests, and can be under half the real one."]}, "run_times": {"this_property": ["Our DFT code, r²SCAN single point (8 atoms, 54 k-points): 7 s on 4 vCPUs (Intel Xeon Platinum 8259CL).", "Our DFT code, HSE06 single point with band energies (8 atoms, 5×5×5 k-mesh, bands at 1 k-point): 12 s on 16 vCPUs (AMD EPYC).", "Our DFT code, r²SCAN single point with band energies (8 atoms, 108 k-points, bands at 4 k-points): 5 s on 4 vCPUs (AMD EPYC).", "Our DFT code, r²SCAN DFPT Γ-point phonons, permittivity and Born charges with their ground state (8 atoms, 256 k-points, further k-points of its own for the field's response): 77 s on 4 vCPUs (Intel Xeon 6975P-C).", "pydefect, finite-size charge corrections, 10 runs: 2 s each on 4 vCPUs (AMD EPYC), summing to 20 s.", "Its runs, timed or not, include those on the perfect crystal, and any on an element, but not those behind its hull of competing phases."]}}